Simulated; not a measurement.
{"formula": "Hg2I3Cl", "space_group": "Pmm2", "property": "band gap", "method": {"name": "HSE06, without phonons or spin–orbit coupling, but for the values that name the coupling", "program": "dft", "known_error": "In our tests on 150 semiconductors to which it gave 1 to 4 eV, HSE06 missed the measured gap by 0.3 eV on average, and was up to about 1 eV too narrow in ionic ones."}, "notes": ["The change that spin–orbit coupling makes to the gap is from HSE06 made self-consistent with it.", "In our tests on 16 gaps under 4 eV, HSE06 with the coupling was 0.2 eV narrower than measured on average, and it can be 1 eV narrower in an ionic crystal."], "caution": "The crystal's structure or ground state is in some doubt; see the notes after the results.", "values": {"band_gap_eV": 1.87, "gap_type": "direct", "valence_top_at": "Γ", "conduction_bottom_at": "Γ", "least_direct_gap_eV": 1.87, "band_gap_with_spin_orbit_eV": 1.6, "least_direct_gap_with_spin_orbit_eV": 1.6}, "structure": {"cell": {"a": 4.332, "b": 4.441, "c": 11.464}, "sites": [["Hg", "1a", 0, 0, 0], ["Hg", "1d", 0.5, 0.5, 0.4642], ["I", "1b", 0, 0.5, 0.309], ["I", "1b", 0, 0.5, 0.8521], ["I", "1c", 0.5, 0, 0.617], ["Cl", "1c", 0.5, 0, 0.1199]], "relaxed_in": "r²SCAN+rVV10", "starting_structure": "a calculated one from the Open Quantum Materials Database"}, "ground_state": {"method": "r²SCAN+rVV10", "program": "dft", "energy_above_hull_meV_per_atom": 26, "band_gap_eV": 1.26, "band_gap_with_spin_orbit_eV": 1.05, "magnetic_order": "none"}, "notes_on_the_results": {"notes": ["The remaining notes are on the crystal's structure and ground state.", "The crystal's relaxation moved far from the starting structure."]}, "run_times": {"this_property": ["HSE06 single point with band energies, 2 runs (6 atoms): 6 s (18 k-points, bands at 1 k-point) and 50 s (72 k-points, bands at 3 k-points) on 16 vCPUs (Intel Xeon).", "HSE06+SOC single point with band energies (6 atoms, 18 k-points, bands at 1 k-point): 29 s on 16 vCPUs (Intel Xeon).", "Together these used 23 vCPU-minutes."]}}